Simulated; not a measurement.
{"step": "Rh(CH2CHCH2)2* + O* → Rh(CH2CHCH2)* + CH2CHCH2O*", "face": "Rh(111)", "about": "Part of a network of reactions for the thermal atomic layer deposition of Rh on itself. The slab was cut from the crystal at rev-vdW-DF2's lattice (a = 3.811 Å), and is 6.6 Å thick, with its lowest 50% of atoms held. In rev-vdW-DF2's tests of this slab with Cl, CO and an adatom, a finer k-mesh than the energies' moved an energy of adsorption by up to 0.01 eV (0.6%), a wider cell (where the site was the same) by 0.04 eV (2.1%), and more held layers by 0.06 eV (3.0%), where the percentages are of those energies' mean size. The clean slab has no moment in rev-vdW-DF2, but r²SCAN+rVV10 has a magnetic state that is 3 meV an atom lower, which isn't used.", "method": "Plane-wave PAW DFT in our DFT code. rev-vdW-DF2 made the structures and vibrations, from starts that learned potentials proposed, and r²SCAN+rVV10, optB88-vdW and RPBE are single points on those structures. optB88-vdW is close kin to rev-vdW-DF2, so their agreement shows little, and RPBE has no dispersion, so it binds large fragments too weakly. A star marks what is adsorbed. Each fragment is alone in its cell on a clean face, where a film that grows is crowded and rough. Energies are electronic, with no zero-point energy unless they say so. The slab is Rh64, with its lowest 32 atoms held, in a cell of 1.01 nm² by 25 Å, with a dipole correction. Its k-mesh is 2×2 shifted for structures and 3×3 shifted for energies, which are extrapolated from a Gaussian smearing of 0.2 eV. Each energy had a search for lower electronic states. rev-vdW-DF2's also tested for a magnet, and the other methods have spin only where it found one. Wavenumbers are with the slab held still, so by the reduced mass the stretch of a bond to one of its atoms is too low, by up to about half where that atom is much the lighter. Reactants and products are each at their lowest found, and apart, from runs that aren't among those timed here. Atoms count as bonded within 1.22 times the sum of their covalent radii plus 0.1 Å, and hollows of different stacking aren't told apart.", "search": "The learned potential PET-MAD began 64 scans, and refined the lowest. Another learned potential climbed from 32 copies of the lowest tops. DFT tried 3 of the lowest paths, and a lower one may exist. Moves between sites and conformers are taken to be faster than the step. One calculator jumped between all these structures, which is the likely cause of any warning on its trajectory's energy.", "known_errors": ["Against 15 barriers of small molecules on Ru, Rh, Ir and NiAl, derived from measurements (three are those of functionals that match molecular beams, one of them RPBE), the mean absolute error was 0.41 eV (46% of the mean size) in rev-vdW-DF2, 0.50 (55%) in r²SCAN+rVV10, 0.35 (39%) in optB88-vdW and 0.16 (18%) in RPBE. On average rev-vdW-DF2 put the 7 from the gas 0.56 eV (77%) too low, the 5 splittings on the surface 0.29 eV (31%) too low and the 3 recombinations 0.28 eV (22%) too high. In rev-vdW-DF2, 29 differences between them of over 0.2 eV (0.87 on average) were 58% off, and 86% had the right sign. So rev-vdW-DF2 missed our pass mark (0.2 eV and 25%, with differences under 50% off and 85% right in sign). RPBE met it. Trends between faces are barely tested. No measured case had a halogen, a precursor or a large ligand, or was on Mo or a silicide.", "In all 26 whole reactions that were checked against tabulated enthalpies (of metal halides, carbonyls and RuO₄), all four methods put the way from the gaseous precursor to the film too far uphill, by a mean 1.6 to 1.9 eV a molecule (47% to 57% of the mean size). Their spread doesn't show this error, and how it's shared among the steps is unknown.", "A random 162 steps were searched again on PET-MAD alone, about three times as hard and from another seed. In rev-vdW-DF2 its top was over 0.1 eV lower (about 14% of a typical barrier) in 24, and that much higher in 11. Only 10 of the lower ones were converged saddles that lead to the products, and those were at most 0.5 eV lower.", "As a test of the program alone, VASP made r²SCAN+rVV10 single points on the same structures for 1099 steps of smaller fragments without spin. Its barriers differed from our DFT code's by a mean 0.004 eV (0.6% of their mean size), and by at most 0.03."], "outcome": "On the lowest proposed path DFT couldn't converge this step's saddle, so the barrier is only an estimate, which may be too high or too low. The top is no stationary point: DFT relaxed it with its reacting coordinates held where PET-MAD's path was highest, and with springs on any other bond within the adsorbate that was about to part. ", "reaction_energy_eV": {"rev-vdW-DF2": 0.54, "r²SCAN+rVV10": 0.6, "optB88-vdW": 0.54, "RPBE": 0.27, "range": "0.33 eV, 68% of their mean size (0.06 eV without RPBE)", "signs": "agree"}, "in_rev-vdW-DF2": {"apart": {"Rh(CH2CHCH2)2*": "Rh to 3 Rh; C to 1 Rh (×3)", "O*": "O to 3 Rh", "Rh(CH2CHCH2)*": "Rh to 3 Rh", "CH2CHCH2O*": "C to 1 Rh (×2); O to 2 Rh"}, "at_the_top": {"bonds_to_the_slab_Å": {"Rh1–Rh(s)": [2.48, 2.6, 2.65], "C10–Rh(s)": [2.11], "C13–Rh(s)": [2.2], "C15–Rh(s)": [2.16], "O18–Rh(s)": [1.98, 2.02, 2.04]}, "own_bonds_Å": {"Rh1–C2": 2.15, "Rh1–C5": 2.11, "C2–C5": 1.42, "Rh1–C7": 2.13, "C5–C7": 1.42, "C10–C13": 1.48, "C13–C15": 1.42}, "bader_charge_e": -0.6, "bader_charges_e": {"Rh1": 0.19, "C2": -0.1, "C5": -0.07, "C7": -0.1, "C10": -0.0, "C13": -0.06, "C15": -0.11, "O18": -0.74}, "work_function_eV": {"clean": 5.43, "with_it": 4.33}, "d_band_centre_of_the_bonded_atoms_when_clean_eV": -1.77, "largest_move_of_a_slab_atom_Å": 0.22, "wavenumbers_cm-1": "97i 42 53 72 94 101 117 149 156 305 323 346 365 369 374 391 446 457 510 524 716 718 730 829 875 891 897 898 906 916 922 943 996 1081 1145 1179 1192 1199 1350 1369 1427 1443 1444 1460 2744 2984 3015 3017 3026 3036 3046 3077 3100 3103"}}, "run_times": ["a search for a fragment's poses with the learned potential PET-MAD (81 atoms): 328 s on 16 vCPUs (AMD EPYC).", "a search for a step's saddles with the learned potential PET-MAD (82 atoms): 3,791 s on 16 vCPUs (AMD EPYC).", "rev-vdW-DF2 search for a saddle and its ends in our DFT code, with the learned potential PET-MAD choosing the steps (82 atoms): 5,472 s on 16 vCPUs (AMD EPYC).", "rev-vdW-DF2 relaxation of a slab in our DFT code (64 atoms): 27 s on 16 vCPUs (AMD EPYC).", "rev-vdW-DF2 single point on a slab in our DFT code, with a search for lower electronic states, 3 runs (64 to 82 atoms): 18 to 372 s each on 16 vCPUs (AMD EPYC).", "r²SCAN+rVV10 single point on a slab in our DFT code, with a search for lower electronic states, 2 runs (64 to 82 atoms): 101 to 176 s each on 16 vCPUs (AMD EPYC).", "optB88-vdW single point on a slab in our DFT code, with a search for lower electronic states, 2 runs (64 to 82 atoms): 40 to 62 s each on 16 vCPUs (AMD EPYC).", "RPBE single point on a slab in our DFT code, with a search for lower electronic states, 2 runs (64 to 82 atoms): 29 to 72 s each on 16 vCPUs (AMD EPYC).", "searches for saddles and their ends with a learned potential, and not DFT (82 atoms): 21 s on one shared H100.", "rev-vdW-DF2 force constants of an adsorbate by finite differences in our DFT code, 3 runs (82 atoms): 562 to 735 s each on 16 vCPUs (AMD EPYC)."]}